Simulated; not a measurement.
{"formula": "SrCa2Zn4", "space_group": "Immm", "property": "surface energy and work function", "of": {"face": "(1 0 1)", "termination": "half a plane of Sr, with Ca at 0.78 Å beneath it as cut"}, "method": {"name": "r²SCAN on a slab", "program": "dft", "known_error": "In our r²SCAN tests, work functions were 0.2 eV too low on average and up to 0.7 (37 faces of 16 crystals), and five elements' mean surface energies within 21% of measurement; compounds' are untested."}, "notes": ["The surface stress is rough: in our test on one face of a metal, it went from 0.8 to 1.9 N/m with the mesh and the thickness.", "The cut leaves half of one plane on each side, and a face that ends in a whole plane can have very different values.", "The cut breaks 13.8 Ca–Zn (3.11 to 3.22 Å), 13.8 Sr–Zn (3.34 to 3.37 Å) and 4.6 Ca–Ca (3.89 Å) bonds per nm², for the two new faces together.", "The slab is bare and stoichiometric. A learned potential (PET-OMat) chose its cut and starting positions, from which r²SCAN relaxed it. A reconstruction may have been missed, and no other thickness was tried."], "values": {"surface_energy_J_per_m2": 0.72, "work_function_eV": 2.65, "tensile_surface_stress_averaged_over_directions_N_per_m": 0.5, "outer_atoms_move_out_from_slab_middle_A": {"Sr": -0.09}}, "structure": {"cell": {"a": 4.232, "b": 4.474, "c": 19.035}, "sites": [["Sr", "2a", 0, 0, 0], ["Ca", "4j", 0.5, 0, 0.3124], ["Zn", "4i", 0, 0, 0.432], ["Zn", "4j", 0.5, 0, 0.1378]], "relaxed_in": "r²SCAN", "starting_structure": "a calculated one from the Alexandria database", "slab": {"atoms": 56, "thickness_A": 16.5, "surface_cell": {"a": 4.47, "b": 19.5, "gamma": 90.0}}}, "ground_state": {"method": "r²SCAN", "program": "dft", "energy_above_hull_meV_per_atom": 28, "magnetic_order": "none"}, "notes_on_the_results": {"notes": ["Another cut of this face gives 0.73 J/m², as the mean of its two sides."]}, "run_times": {"this_property": ["The learned potential PET-OMat, first guess at the structure, which DFT may not use (7 atoms): 9 s on 4 vCPUs (AMD EPYC).", "The learned potential PET-OMat, screening and relaxations of candidate slabs, 3 runs (at most 112 atoms): from 53 s (1 face) to 2.2 min (14 faces) on 16 vCPUs, summing to 4.1 min.", "r²SCAN relaxation in a fixed cell (14 atoms, 81 k-points, cell with vacuum, 4 steps): 27 s on 4 vCPUs (AMD EPYC 9R45).", "r²SCAN relaxation in a fixed cell, 5 runs (cell with vacuum, 4 steps): from 53 s to 2.4 min (both of those: 28 atoms, 36 k-points) on 16 vCPUs, summing to 6.6 min.", "r²SCAN single point, 2 runs: 45 s (14 atoms, 169 k-points, cell with vacuum) and 1.8 min (7 atoms, 1,183 k-points) on 4 vCPUs.", "r²SCAN single point, 9 runs: from 21 s (7 atoms, 1,248 k-points) to 2.5 min (28 atoms, 78 k-points, cell with vacuum) on 16 vCPUs, summing to 10 min.", "Together these used 5.8 vCPU-hours.", "These runs were for 6 cuts of its faces together."]}}